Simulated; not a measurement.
{"formula": "YMn2Si2C", "space_group": "P4/mmm", "property": "magnetic ordering temperature, exchange couplings and magnons", "method": {"name": "r²SCAN linear response, with a classical Monte Carlo", "program": "The DFT code and UppASD 6.0.2"}, "notes": ["The spins are turned slightly, with all the electrons free to relax, and the energy is mapped on E = −Σ J e·e over pairs of unit vectors, so a positive J favours parallel spins.", "The model leaves out anisotropy, which can hold a collinear order against a small gain.", "The Curie–Weiss temperature is much rougher than an ordering temperature, and can have the wrong sign where couplings compete.", "A coupling's neighbours are the number of such pairs that an atom of its first site has, on average.", "The remaining notes are on the crystal's structure and ground state.", "r²SCAN can give a metal moments that are too large, or that the real one lacks, and can choose the wrong order."], "caution": "Some of these results are doubtful; see the notes after them.", "values": {"neel_temperature_K": null, "mean_field_temperature_K": null, "curie_weiss_temperature_K": -103, "model_keeps_the_order": false, "magnon_bandwidth_meV": null, "mean_spins_with_what_they_induce_μB": {"Mn": 2.29}, "chief_couplings": [{"pair": "Mn–Mn", "distance_Å": 2.8, "neighbours": 2, "spins": "parallel", "J_meV": 64.2}, {"pair": "Mn–Mn", "distance_Å": 2.8, "neighbours": 2, "spins": "opposed", "J_meV": -58.4}, {"pair": "Mn–Mn", "distance_Å": 3.96, "neighbours": 2, "spins": "opposed", "J_meV": -32.6}, {"pair": "Mn–Mn", "distance_Å": 3.96, "neighbours": 2, "spins": "opposed", "J_meV": 3.6}, {"pair": "Mn–Mn", "distance_Å": 5.27, "neighbours": 2, "spins": "opposed", "J_meV": 5.9}, {"pair": "Mn–Mn", "distance_Å": 5.6, "neighbours": 2, "spins": "parallel", "J_meV": -6.4}, {"pair": "Mn–Mn", "distance_Å": 5.6, "neighbours": 2, "spins": "parallel", "J_meV": -4.4}, {"pair": "Mn–Mn", "distance_Å": 5.96, "neighbours": 4, "spins": "parallel", "J_meV": -5.5}, {"pair": "Mn–Mn", "distance_Å": 5.96, "neighbours": 4, "spins": "opposed", "J_meV": 1.9}, {"pair": "Mn–Mn", "distance_Å": 6.59, "neighbours": 4, "spins": "parallel", "J_meV": 8.3}, {"pair": "Mn–Mn", "distance_Å": 6.59, "neighbours": 4, "spins": "parallel", "J_meV": 4.8}]}, "structure": {"cell": {"a": 3.959, "c": 5.267}, "sites": [["Y", "1a", 0, 0, 0], ["Mn", "2e", 0, 0.5, 0.5], ["Si", "2h", 0.5, 0.5, 0.2213], ["C", "1b", 0, 0, 0.5]], "relaxed_in": "r²SCAN", "starting_structure": "a calculated one from the Alexandria database"}, "ground_state": {"method": "r²SCAN", "program": "dft", "energy_above_hull_meV_per_atom": 68, "magnetic_order": "antiferromagnetic"}, "notes_on_the_results": {"notes": ["In this calculation it is a metal.", "All of one atom's couplings add up to: Mn +284 meV. In such a sum each counts as positive where it favours this order. The model fades them out between 12 and 24 Å, and each sum is of the faded ones, though the chief couplings are given whole. Pairs that the crystal's symmetry relates have different couplings in this order, which no Heisenberg model on a rigid lattice would give. One cause may be that the order strains the cell, so that the pairs' lengths differ from those listed by up to 0.05 Å. The couplings are therefore averaged for all but the magnons, and then add up to: Mn +58.0 meV. In the model, parallel spins lie 42 meV per spin above this order, with the structure held.", "Cooled in UppASD, the model ends in a spiral or canted state, 27 meV per spin below this order. That gain is 48.0% of the cooled state's energy. In that state the Mn–Mn pairs at 3.96 Å that are opposed in this order have a mean cosine of 0.00, and the Mn–Mn pairs at 6.59 Å that are parallel in this order have a mean cosine of 0.00.", "In a classical Monte Carlo (UppASD) the cooled state orders at 288 K, against 432 K in mean field. Since that state isn't the collinear order that was calculated, neither of its temperatures is given as a value. Couplings from small turns may not hold so far from the calculated order, so they suggest only that turning some spins would lower it.", "The response is on a k-mesh of 600 points, with a smearing of 0.1 eV.", "A metal's distant couplings converge slowly. In our test on 142 metals of up to 16 atoms, by the force theorem, a k-mesh 1.5 times as fine, with the couplings faded out by 36 Å, changed the mean-field temperature by a median 1%. It changed those stiffnesses and magnon speeds that we would give as values by a median 3%, and one in ten by over 14%, and it reversed the order's stability against small turns in 9 of the metals.", "The remaining notes are on the crystal's structure and ground state.", "In its magnetic order, a distortion strains the crystal by up to 0.9%, which is averaged out in the structure that is given."]}, "run_times": {"this_property": ["r²SCAN single point (12 atoms, 96 k-points, spin-polarised, light settings): 11 s on 4 vCPUs (AMD EPYC).", "r²SCAN single point with exchange couplings (12 atoms, 600 k-points, spin-polarised): 7.0 min on 8 vCPUs (Intel Xeon).", "UppASD, classical Heisenberg Monte Carlo temperature scan with the model's ground state and spin waves (4 spins and 2,840 couplings per cell, supercells of some thousands of spins): 7.2 min on 4 vCPUs (AMD EPYC).", "Together these used 86 vCPU-minutes."]}}